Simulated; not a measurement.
{"formula": "YMn2Ge2", "space_group": "I4/mmm", "property": "surface energy and work function", "of": {"face": "(0 0 1)", "termination": "half a plane of Y, with Ge at 1.27 Å and 2 Mn at 2.75 Å beneath it as cut"}, "method": {"name": "r²SCAN on a slab", "program": "dft", "known_error": "In our r²SCAN tests on four faces of Fe and Ni, work functions were 0.25 to 1.0 eV too low, and Fe's mean surface energy matched measurement; other magnets' are untested."}, "notes": ["The slab was started in the crystal's magnetic order, and no other was tried at the face.", "The surface stress is rough: in our test on one face of a metal, it went from 0.8 to 1.9 N/m with the mesh and the thickness.", "The moments are sizes, for each element's outermost atoms, however deep those lie. Each is within a sphere whose radius is about 0.4 of its atom's shortest bond, so a change in that bond at the face changes the value by that alone.", "The cut leaves half of one plane on each side, and a face that ends in a whole plane can have very different values.", "The cut breaks 24.0 Y–Ge (3.15 Å), 24.0 Y–Mn (3.42 Å) and 6.0 Ge–Ge (2.53 Å) bonds per nm², for the two new faces together.", "The slab is bare and stoichiometric. A learned potential (PET-OMat) chose its cut and starting positions, from which r²SCAN relaxed it. A reconstruction may have been missed, and no other thickness was tried.", "The remaining notes are on the crystal's structure and ground state.", "r²SCAN can give a metal moments that are too large, or that the real one lacks, and can choose the wrong order.", "r²SCAN's large moments on Mn made several metals' volumes over 5% too large in our tests."], "caution": "The crystal's structure or ground state is in some doubt; see the notes after the results.", "structure": {"cell": {"a": 4.079, "c": 10.883}, "sites": [["Y", "2a", 0, 0, 0], ["Mn", "4d", 0, 0.5, 0.25], ["Ge", "4e", 0, 0, 0.3843]], "relaxed_in": "r²SCAN", "starting_structure": "a calculated one from the Materials Project", "slab": {"atoms": 40, "thickness_A": 21.8, "surface_cell": {"a": 4.08, "b": 8.16, "gamma": 90.0}}}, "values": {"surface_energy_J_per_m2": 1.22, "work_function_eV": 3.13, "tensile_surface_stress_averaged_over_directions_N_per_m": 0.2, "outer_atoms_move_out_from_slab_middle_A": {"Y": -0.41}, "moment_within_spheres_of_topmost_atoms_μB": {"Mn": {"least": 3.45, "greatest": 3.8}}, "their_moment_within_spheres_in_the_crystal_μB": {"Mn": 3.53}}, "ground_state": {"method": "r²SCAN", "program": "dft", "energy_above_hull_meV_per_atom": 0, "magnetic_order": "antiferromagnetic"}, "notes_on_the_results": {"notes": ["Another cut of this face gives 1.48 J/m², as the mean of its two sides.", "The remaining notes are on the crystal's structure and ground state.", "In its magnetic order, a distortion shifts atoms by up to 0.03 Å, which is averaged out in the structure that is given."]}, "run_times": {"this_property": ["The learned potential PET-OMat, first guess at the structure, which DFT may not use (20 atoms): 13 s on 4 vCPUs (AMD EPYC).", "The learned potential PET-OMat, screening and relaxations of candidate slabs, 4 runs: from 42 s (at most 96 atoms, 1 face) to 87 s (at most 101 atoms, 2 faces) on 16 vCPUs, summing to 3.9 min.", "r²SCAN relaxation in a fixed cell, 3 runs (spin-polarised, cell with vacuum, 5 steps): from 7 s (40 atoms, 45 k-points) to 13 s (80 atoms, 18 k-points) on one H100 GPU, summing to 30 s.", "r²SCAN relaxation in a fixed cell (20 atoms, 81 k-points, spin-polarised, cell with vacuum, 5 steps): 4.9 min on 4 vCPUs (Intel Xeon 6975P-C).", "r²SCAN single point, 4 runs (spin-polarised): from 6 s (20 atoms, 714 k-points) to 10 s (80 atoms, 28 k-points, cell with vacuum) on one H100 GPU, summing to 31 s.", "r²SCAN single point, 3 runs (20 atoms, spin-polarised): from 4.1 min (588 k-points) to 6.4 min (672 k-points) on 4 vCPUs (Intel Xeon), summing to 17 min.", "r²SCAN single point (40 atoms, 294 k-points, spin-polarised): 2.7 min on 16 vCPUs (Intel Xeon).", "Together these used 3.2 vCPU-hours and 61 s of an H100.", "These runs were for 4 cuts of its faces together."]}}